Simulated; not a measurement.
{"formula": "PdPt15Cu4", "space_group": "P4/mmm", "property": "orbital make-up of the electronic states", "method": {"name": "r²SCAN, with Löwdin's projections of the states", "program": "our DFT code", "known_error": "In our tests on 61 crystals, our DFT code and VASP agreed within 0.05 eV on a centre and 1 point on a share nine times in ten, but another choice of orbitals often changes a share by 10 to 60% of itself, and typically moves a centre by 0.1 eV, or by 0.3 for an early metal's d and 0.7 for a metal's p."}, "notes": ["Our DFT code projects the states on free atoms' orbitals, made orthogonal by Löwdin's method, and our own script averages over energy, so counts and shares are approximate.", "A shell's centre is the mean energy of the middle 80% of its filled states, over all its element's atoms, and its marks are the means around their 10% and 90% points. Its count includes its share of the bonds, so a formally empty shell has one too.", "Energies are from the Fermi level, and states are counted down to −12 eV. A shell may have gaps between its marks, so its centre is a mean and needn't be a level. Weight in a distant band can pull a mark far out, and the centre too.", "Densities of states are of both spins, and are converged to about 5%, except beside narrow peaks and in dips. Those at the Fermi level are averaged over about 0.1 eV, so beside a steep edge they take in its tail.", "The rest of the states lies in shells that aren't named, such as most elements' outer s, or in no orbital, as between the atoms. Most metals' empty p shells aren't projected on, so their neighbours' counts and shares take in part of that weight.", "These states are calculated without spin–orbit coupling, which would split Pt 5d."], "values": {"filled_shells": {"Pd 4d": {"electrons_per_atom": 9.3, "centre_eV": -2.79, "lower_mark_eV": -5.6, "upper_mark_eV": -0.5}, "Pt 5d": {"electrons_per_atom": 9.0, "centre_eV": -3.41, "lower_mark_eV": -6.0, "upper_mark_eV": -0.8}, "Cu 3d": {"electrons_per_atom": 9.7, "centre_eV": -2.29, "lower_mark_eV": -4.1, "upper_mark_eV": -0.9}}, "states_at_the_fermi_level_per_eV_per_atom": 0.85, "mean_states_per_eV_per_atom_in_ranges_from_the_fermi_level": {"−1.5 to 0 eV": 1.4, "−0.3 to 0 eV": 0.89, "0 to 0.3 eV": 0.86, "0 to 1.5 eV": 0.49}, "shares_at_the_fermi_level_percent": {"Pt 5d": 76, "Cu 3d": 6, "Pd 4d": 5, "the rest": 12}, "states_at_the_fermi_level_per_eV_per_atom_of_its_element": {"Pd 4d": 0.88, "Pt 5d": 0.86, "Cu 3d": 0.27}}, "structure": {"cell": {"a": 3.875, "c": 19.401}, "sites": [["Pd", "1a", 0, 0, 0], ["Pt", "1c", 0.5, 0.5, 0], ["Pt", "2e", 0, 0.5, 0.5], ["Pt", "2h", 0.5, 0.5, 0.2027], ["Pt", "2h", 0.5, 0.5, 0.4006], ["Pt", "4i", 0, 0.5, 0.1041], ["Pt", "4i", 0, 0.5, 0.3015], ["Cu", "2g", 0, 0, 0.2026], ["Cu", "2g", 0, 0, 0.401]], "relaxed_in": "r²SCAN", "starting_structure": "a calculated one from the Alexandria database"}, "ground_state": {"method": "r²SCAN", "program": "our DFT code", "energy_above_hull_meV_per_atom": 0, "magnetic_order": "none"}, "notes_on_the_results": {"notes": ["Within 1.5 eV of the Fermi level the density of states, per eV and atom and averaged over about 0.1 eV, is highest (2.16) at −0.85 eV. Within 1.5 eV of the Fermi level it is lowest (0.17) at the upper end of that range."]}, "run_times": {"this_property": ["Our DFT code, r²SCAN single point with density of states (20 atoms, 243 k-points, 1,156-point k-mesh for the density of states): 83 s on 16 vCPUs (Intel Xeon)."]}}